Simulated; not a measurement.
{"formula": "Pb4FeSb6S14", "space_group": "P2_1/c", "property": "the elastic constants, and the bulk, shear and Young's moduli", "method": {"name": "small strains, starting from the crystal as relaxed in rVV10", "program": "VASP 6.6.1", "run_in": "rVV10", "as_run": ["VASP strained the relaxed crystal, in rVV10."], "in_general": "The cell is strained slightly along each independent direction, its atoms are relaxed, and the elastic constants are read from the stresses, in the ground state's own method and magnetic order. The moduli are Hill's means for a dense polycrystal at 0 K. They say how a perfect crystal gives at first, and nothing of when it yields or breaks. Our DFT code, VASP or ABINIT gives the forces and stresses, and our own scripts fit the constants to them. Outside our DFT code they also relax the atoms, and they correct VASP's stress for its cutoff."}, "notes": ["VASP strained the relaxed crystal, in rVV10."], "structure": {"cell": {"a": 3.983, "b": 19.427, "c": 15.841, "beta": 91.35}, "sites": [["Pb", "4e", 0.0286, 0.1377, 0.1763], ["Pb", "4e", 0.0386, 0.2424, 0.424], ["Fe", "2a", 0, 0, 0], ["Sb", "4e", 0.4228, 0.6607, 0.8689], ["Sb", "4e", 0.4057, 0.5503, 0.1059], ["Sb", "4e", 0.4455, 0.069, 0.8196], ["S", "4e", 0.0095, 0.6001, 0.5746], ["S", "4e", 0.0132, 0.0053, 0.2803], ["S", "4e", 0.0352, 0.1031, 0.501], ["S", "4e", 0.0596, 0.2052, 0.7255], ["S", "4e", 0.4543, 0.7273, 0.4472], ["S", "4e", 0.4645, 0.6609, 0.1872], ["S", "4e", 0.4929, 0.5351, 0.4164]], "relaxed_in": "rVV10", "starting_structure": "a measured one from the Crystallography Open Database"}, "values": {"bulk_modulus_in_GPa": null, "shear_modulus_in_GPa": null, "Young's_modulus_in_GPa": null}, "notes_on_the_results": {"notes": ["Stiffness: no result. A strained cell's calculation didn't finish."]}, "run_times": {"this_calculation": ["The learned potential PET-OMat, finite-difference Hessian to precondition DFT's relaxation, 5 runs (50 atoms): 18 to 25 s each on 4 vCPUs (Intel Xeon), summing to 1.7 min.", "VASP, rVV10 relaxation in a fixed cell for the elastic constants, 4 runs (50 atoms, 108 k-points): from 3.9 h (6 steps) to 12 h (11 steps) on 32 vCPUs, summing to 33 h.", "VASP, rVV10 relaxation in a fixed cell for the elastic constants, unfinished (50 atoms, 108 k-points): 19 h on 32 vCPUs (Intel Xeon).", "Together these used 1669 vCPU-hours."]}}